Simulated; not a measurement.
{"fragment": "Cl2", "formula": "Cl2", "face": "HfN(100)", "about": "Part of a network of reactions for the thermal atomic layer deposition of HfN on itself. The slab was cut from the crystal at rev-vdW-DF2's lattice (a = 4.529 Å), and is 6.9 Å thick, with its lowest 50% of atoms held and Hf and N outermost. In rev-vdW-DF2 it had the lowest surface energy of 6 endings with the film's own formula, of 6 low-index faces that aren't polar, each in its smallest cell. In rev-vdW-DF2's tests of this slab with Cl, CO and an adatom, a finer k-mesh than the energies' moved an energy of adsorption by up to 0.02 eV (1.1%), a wider cell (where the site was the same) by 0.01 eV (0.6%), and more held layers by 0.07 eV (3.0%), where the percentages are of those energies' mean size. Its low work function can bring the program's warning of density in the vacuum, but 7.5 Å more vacuum moved the energies of NH₃, NH₂ and Br by at most 0.001 eV (0.1% of their binding). Vibrations are taken on a rigid slab, so by the reduced mass the stretch of a bond to one of its N, other than H's, can be a quarter or more too low.", "method": "Plane-wave PAW DFT. rev-vdW-DF2 made the structures and vibrations, from starts that learned potentials proposed, and r²SCAN+rVV10, optB88-vdW and RPBE are single points on those structures. optB88-vdW is close kin to rev-vdW-DF2, so their agreement shows little, and RPBE has no dispersion, so it binds large fragments too weakly. A star marks what is adsorbed. Each fragment is alone in its cell on a clean face, where a film that grows is crowded and rough. Energies are electronic, with no zero-point energy unless they say so. The slab is Hf40N40, with its lowest 40 atoms held, in a cell of 1.03 nm² by 22.5 Å, with a dipole correction. Its k-mesh is 2×2 shifted for structures and 3×3 for energies, which are extrapolated from a Gaussian smearing of 0.2 eV. Each energy had a search for lower electronic states. rev-vdW-DF2's also tested for a magnet, and the other methods have spin only where it found one. Free molecules and solids were relaxed in rev-vdW-DF2 too, in cells and meshes of their own, and each method has one cutoff for them and the slab. Atoms count as bonded within 1.22 times the sum of their covalent radii plus 0.1 Å, and hollows of different stacking aren't told apart. Wavenumbers are with the slab held still, so by the reduced mass the stretch of a bond to one of its atoms is too low, by up to about half where that atom is much the lighter.", "search": "The learned potential PET-MAD relaxed 40 starts, which were made by docking it at random sites. Another learned potential relaxed 48 more starts. DFT relaxed 2 of the proposed structures.", "known_errors": ["Against 9 binding energies of H, O and small molecules on Ru, Rh and Ir, derived from measurements, the mean absolute error was 0.33 eV (29% of the mean size) in rev-vdW-DF2, 0.49 (43%) in r²SCAN+rVV10, 0.33 (29%) in optB88-vdW and 0.29 (25%) in RPBE. In rev-vdW-DF2, all of them were too strong. RPBE's error is mostly that of NH₃ and two alkanes, which it binds too weakly or not at all. In rev-vdW-DF2, 7 differences between them of over 0.2 eV (0.61 on average) were 25% off, and 100% had the right sign. So rev-vdW-DF2 missed our pass mark (0.2 eV and 25%, with differences under 50% off and 85% right in sign). Trends between faces are barely tested. No measured case had a halogen, a precursor or a large ligand, or was on Mo or a compound.", "A random 75 early fragments were searched again, about three times as hard and from another seed. In rev-vdW-DF2 that found a state over 0.1 eV lower (3% of a mean formation energy) in 6 of them, by at most 0.8 eV. The larger ones among them had had about 50 to 65 starts on PET-MAD, where later ones have 112."], "first_starts_that_became_something_else_on_PET-MAD": {"2 Cl*": 40}, "outcome": "No minimum was found in which it stays whole. In rev-vdW-DF2 the lowest of its starts relaxed to 2 Cl*.", "run_times": ["a search for a fragment's poses with the learned potential PET-MAD (82 atoms): 170 s on 16 vCPUs (Intel Xeon).", "relaxations with a learned potential, and not DFT (82 atoms): 7 s on one shared H100.", "rev-vdW-DF2 relaxation of a slab, 3 runs (80 to 82 atoms): 41 to 139 s each on 16 vCPUs (AMD EPYC, Intel Xeon).", "rev-vdW-DF2 single point on a slab, with a search for lower electronic states, 2 runs (80 atoms): 29 to 457 s each on 16 vCPUs (AMD EPYC).", "r²SCAN+rVV10 single point on a slab, with a search for lower electronic states (80 atoms): 399 s on 16 vCPUs (Intel Xeon).", "optB88-vdW single point on a slab, with a search for lower electronic states (80 atoms): 164 s on 16 vCPUs (Intel Xeon).", "RPBE single point on a slab, with a search for lower electronic states (80 atoms): 51 s on 16 vCPUs (AMD EPYC)."]}